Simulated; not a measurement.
{"formula": "TmRhAl", "space_group": "Pnma", "property": "orbital make-up of the electronic states", "method": {"name": "r²SCAN, with Löwdin's projections of the states", "program": "our DFT code", "known_error": "In our tests on 61 crystals, our DFT code and VASP agreed within 0.05 eV on a centre and 1 point on a share nine times in ten, but another choice of orbitals often changes a share by 10 to 60% of itself, and typically moves a centre by 0.1 eV, or by 0.3 for an early metal's d and 0.7 for a metal's p."}, "notes": ["Our DFT code projects the states on free atoms' orbitals, made orthogonal by Löwdin's method, and our own script averages over energy, so counts and shares are approximate.", "A shell's centre is the mean energy of the middle 80% of its filled states, over all its element's atoms, and its marks are the means around their 10% and 90% points. Its count includes its share of the bonds, so a formally empty shell has one too.", "Energies are from the Fermi level, and states are counted down to −12 eV, or −17 for Tm 5d and Al 3p. A shell may have gaps between its marks, so its centre is a mean and needn't be a level. Weight in a distant band can pull a mark far out, and the centre too.", "Densities of states are of both spins, and are converged to about 5%, except beside narrow peaks and in dips. Those at the Fermi level are averaged over about 0.1 eV, so beside a steep edge they take in its tail.", "The rest of the states lies in shells that aren't named, such as most elements' outer s, or in no orbital, as between the atoms. Most metals' empty p shells aren't projected on, so their neighbours' counts and shares take in part of that weight.", "The d shell of Tm is wide enough to take in part of the neighbours' states, so its weight in the filled states and at the Fermi level can be too high.", "The remaining notes are on the crystal's structure and ground state.", "Tm is calculated as trivalent, with its 4f electrons held in the core, so their moment and levels are left out. Its PAW file is pslibrary's, regenerated with an added f projector that was set by agreement with VASP."], "caution": "The crystal's structure or ground state is in some doubt; see the notes after the results.", "structure": {"cell": {"a": 6.75, "b": 4.139, "c": 7.884}, "sites": [["Tm", "4c", 0.0367, 0.25, 0.1783], ["Rh", "4c", 0.2626, 0.25, 0.8762], ["Al", "4c", 0.1352, 0.25, 0.5588]], "relaxed_in": "r²SCAN", "starting_structure": "a calculated one from the Materials Project"}, "values": {"filled_shells": {"Tm 5d": {"electrons_per_atom": 2.0, "centre_eV": -2.61, "lower_mark_eV": -5.4, "upper_mark_eV": -0.4}, "Rh 4d": {"electrons_per_atom": 8.5, "centre_eV": -2.74, "lower_mark_eV": -4.0, "upper_mark_eV": -1.6}, "Al 3p": {"electrons_per_atom": 2.1, "centre_eV": -3.02, "lower_mark_eV": -5.8, "upper_mark_eV": -0.4}}, "states_at_the_fermi_level_per_eV_per_atom": 0.49, "mean_states_per_eV_per_atom_in_ranges_from_the_fermi_level": {"−1.5 to 0 eV": 0.47, "−0.3 to 0 eV": 0.52, "0 to 0.3 eV": 0.43, "0 to 1.5 eV": 0.53}, "shares_at_the_fermi_level_percent": {"Tm 5d": 37, "Al 3p": 29, "Rh 4d": 22, "the rest": 12}, "states_at_the_fermi_level_per_eV_per_atom_of_its_element": {"Tm 5d": 0.55, "Rh 4d": 0.33, "Al 3p": 0.43}}, "ground_state": {"method": "r²SCAN", "program": "our DFT code", "energy_above_hull_meV_per_atom": 0, "magnetic_order_without_4f_moments": "none"}, "notes_on_the_results": {"notes": ["Within 1.5 eV of the Fermi level the density of states, per eV and atom and averaged over about 0.1 eV, is highest (0.76) at +1.00 eV. Within 1.5 eV of the Fermi level it is lowest (0.36) at −1.05 eV.", "The remaining notes are on the crystal's structure and ground state.", "Learned potentials relaxed some other structures of this formula and put them higher, and DFT didn't calculate them, so one may still be lower."]}, "run_times": {"this_property": ["Our DFT code, r²SCAN single point with density of states (12 atoms, 270 k-points, 1,440-point k-mesh for the density of states): 27 s on 16 vCPUs (AMD EPYC)."]}}